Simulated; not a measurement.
{"formula": "Ni(OH)2", "space_group": "Cm", "property": "magnetic ground state among collinear orders", "method": {"name": "r²SCAN+U (U = 2.4 eV on Ni)", "program": "dft", "known_error": "On oxides and halides with a U in our tests, it told rightly whether a magnet has a net moment or is an antiferromagnet in 158 of 184, missed measured ordered moments by 0.3 μB on average, and gave an order to 10 of 11 that really have none. Its competing phases and elements may have used any of our builds. Put on one zero, their energies agreed within 0.13 meV per atom in nine of ten, but about one magnetic run in fifty ended in another state."}, "notes": ["The moments are spins alone, and a site's is that within a sphere whose radius is about 0.4 of its atom's shortest bond.", "In our tests on oxides of divalent Mn or Ni, the gap in r²SCAN with a U was mostly too narrow, by up to 1.8 eV."], "caution": "Some of these results are doubtful; see the notes after them.", "structure": {"cell": {"a": 5.966, "b": 9.598, "c": 3.022, "beta": 119.68}, "sites": [["Ni", "4b", 0, 0.1432, 0], ["O", "2a", 0.1279, 0, 0.6185], ["O", "2a", 0.6886, 0, 0.6672], ["O", "4b", 0.3578, 0.2373, 0.3606], ["H", "2a", 0.3136, 0, 0.782], ["H", "2a", 0.6674, 0, 0.328], ["H", "4b", 0.4749, 0.1576, 0.4802]], "relaxed_in": "r²SCAN+U (U = 2.4 eV on Ni)", "starting_structure": "a calculated one from the Open Quantum Materials Database"}, "values": {"magnetic_order": "antiferromagnetic", "kind_of_order_is_decided_in_this_method": true, "net_moment_μB_per_formula_unit": 0.0, "site_moments_μB": {"Ni": [1.69, -1.69]}, "list_of_orders": [{"order": "the ground state's order (spins opposed in all of the Ni–Ni pairs at 2.76 Å, none at 3.03 Å, all at 3.62 Å and all at 4.09 Å)", "energy_meV_per_magnetic_atom": -18.7}, {"order": "spins opposed in all of the Ni–Ni pairs at 2.76 Å, none at 3.03 Å, none at 3.62 Å and all at 4.09 Å", "energy_meV_per_magnetic_atom": -15.1}, {"order": "spins opposed in none of the Ni–Ni pairs at 2.76 Å, all at 3.03 Å, none at 3.62 Å and all at 4.09 Å", "energy_meV_per_magnetic_atom": -14.0}, {"order": "spins opposed in none of the Ni–Ni pairs at 2.76 Å, all at 3.03 Å, all at 3.62 Å and all at 4.09 Å", "energy_meV_per_magnetic_atom": -13.9}, {"order": "parallel spins", "energy_meV_per_magnetic_atom": 0}]}, "ground_state": {"method": "r²SCAN+U", "program": "dft", "energy_above_hull_meV_per_atom": 0}, "notes_on_the_results": {"notes": ["By their coarse meshes of k-points, the list's energies can be several meV off.", "Spins are opposed in all of the Ni–Ni pairs at 2.75 Å and in none at 3.02 Å. The spins form alternating (010) layers, 2.0 to 2.7 Å apart. The pairs that O bridges at over 140° are Ni–O–Ni at 4.08 Å (144°), all opposed.", "This is the lowest state found from ten collinear starts. The list's distances and energies, per Ni, are from rougher runs with fewer k-points, on the structure relaxed from parallel spins. With the two compared states relaxed and with the full k-points, this state lies 19.6 meV per Ni below parallel spins. The list leaves out further states, from −6.7 up."]}}